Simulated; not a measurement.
{"step": "HCN* → CN* + H*", "face": "C54-TiSi₂(131)", "about": "Part of a network of reactions for the thermal atomic layer deposition of TiSi2 on itself. The slab was cut from the crystal at rev-vdW-DF2's lattice (a = 4.805, b = 8.267, c = 8.541 Å), and is 7.5 Å thick, with its lowest 50% of atoms held and Si and Ti outermost. In rev-vdW-DF2 its surface energy is 10% above that of the lowest face that was tried, (111), at chemical potentials midway between those of the film's equilibria with its two neighbouring solids. In rev-vdW-DF2's tests of this slab with Cl, CO and an adatom, a finer k-mesh than the energies' moved an energy of adsorption by up to 0.01 eV (0.8%), a wider cell (where the site was the same) by 0.008 eV (0.5%), and more held layers by 0.01 eV (0.7%), where the percentages are of those energies' mean size. By rev-vdW-DF2's static energies this ending would take up more Si even at the film's Si-poor limit, so a lone fragment here binds to a face that would probably be partly covered. The film is taken to be this form of the crystal, though it may grow in another, or be amorphous.", "method": "Plane-wave PAW DFT in our DFT code. rev-vdW-DF2 made the structures and vibrations, from starts that learned potentials proposed, and r²SCAN+rVV10, optB88-vdW and RPBE are single points on those structures. optB88-vdW is close kin to rev-vdW-DF2, so their agreement shows little, and RPBE has no dispersion, so it binds large fragments too weakly. A star marks what is adsorbed. Each fragment is alone in its cell on a clean face, where a film that grows is crowded and rough. Energies are electronic, with no zero-point energy unless they say so. The slab is Ti24Si48, with its lowest 36 atoms held, in a cell of 1.11 nm² by 22.5 Å, with a dipole correction. Its k-mesh is 2×2 shifted for structures and 3×3 shifted for energies, which are extrapolated from a Gaussian smearing of 0.2 eV. Each energy had a search for lower electronic states. rev-vdW-DF2's also tested for a magnet, and the other methods have spin only where it found one. Wavenumbers are with the slab held still, so by the reduced mass the stretch of a bond to one of its atoms is too low, by up to about half where that atom is much the lighter. Reactants and products are each at their lowest found, and apart, from runs that aren't among those timed here. Free molecules and solids were relaxed in rev-vdW-DF2 too, in cells and meshes of their own, and each method has one cutoff for them and the slab. Atoms count as bonded within 1.22 times the sum of their covalent radii plus 0.1 Å, and hollows of different stacking aren't told apart.", "search": "The learned potential PET-MAD began 18 scans and 40 guesses with the bonds half made, and refined the lowest, which it also tried at 24 other places. Another learned potential climbed from 32 copies of the lowest tops. DFT tried 2 of the lowest paths, and a lower one may exist. Moves between sites and conformers are taken to be faster than the step. One calculator jumped between all these structures, which is the likely cause of any warning on its trajectory's energy.", "known_errors": ["Against 15 barriers of small molecules on Ru, Rh, Ir and NiAl, derived from measurements (three are those of functionals that match molecular beams, one of them RPBE), the mean absolute error was 0.41 eV (46% of the mean size) in rev-vdW-DF2, 0.50 (55%) in r²SCAN+rVV10, 0.35 (39%) in optB88-vdW and 0.16 (18%) in RPBE. On average rev-vdW-DF2 put the 7 from the gas 0.56 eV (77%) too low, the 5 splittings on the surface 0.29 eV (31%) too low and the 3 recombinations 0.28 eV (22%) too high. In rev-vdW-DF2, 29 differences between them of over 0.2 eV (0.87 on average) were 58% off, and 86% had the right sign. So rev-vdW-DF2 missed our pass mark (0.2 eV and 25%, with differences under 50% off and 85% right in sign). RPBE met it. Trends between faces are barely tested. No measured case had a halogen, a precursor or a large ligand, or was on Mo or a silicide.", "A random 162 steps were searched again on PET-MAD alone, about three times as hard and from another seed. In rev-vdW-DF2 its top was over 0.1 eV lower (about 14% of a typical barrier) in 24, and that much higher in 11. Only 10 of the lower ones were converged saddles that lead to the products, and those were at most 0.5 eV lower.", "As a test of the program alone, VASP made r²SCAN+rVV10 single points on the same structures for 1099 steps of smaller fragments without spin. Its barriers differed from our DFT code's by a mean 0.004 eV (0.6% of their mean size), and by at most 0.03."], "outcome": "The top is a saddle that was converged on DFT's forces, with a negative curvature along its mode. DFT relaxations from its two sides gave the structures before and after it. Those could stop at 0.05 eV/Å, so either may be a shelf and no true minimum.", "top_above_the_reactants_eV": {"rev-vdW-DF2": 0.71, "r²SCAN+rVV10": 0.75, "optB88-vdW": 0.83, "RPBE": 0.67, "range": "0.16 eV, 22% of their mean size (0.12 eV without RPBE)"}, "top_above_the_free_molecule_eV": {"rev-vdW-DF2": -1.38, "r²SCAN+rVV10": -1.45, "optB88-vdW": -1.29, "RPBE": -0.65, "range": "0.80 eV, 67% of their mean size (0.16 eV without RPBE)", "signs": "agree"}, "reaction_energy_eV": {"rev-vdW-DF2": 0.13, "r²SCAN+rVV10": 0.14, "optB88-vdW": 0.24, "RPBE": 0.23, "range": "0.11 eV, 59% of their mean size (0.11 eV without RPBE)", "signs": "agree"}, "rates": {"about": "By transition-state theory, at kT/h over the highest in free energy of the top and the two sides, with no tunnelling, diffusion or count of equivalent paths. Where two fragments meet, a constant is per site, and is to be multiplied by both coverages. The adsorbate's atoms vibrate harmonically on a rigid slab, with imaginary modes and those under 50 cm⁻¹ raised to that, which understates the entropy of what is loosely bound.", "°C": [200, 300, 400], "forward": {"rev-vdW-DF2_zero_point_change_to_the_top_eV": -0.15, "rev-vdW-DF2_prefactor_over_the_top_at_300_°C_per_s": "2.0e+13", "log10_rate_constant_per_s": {"rev-vdW-DF2": [7.3, 8.4, 9.2], "r²SCAN+rVV10": [6.8, 8.0, 8.9], "optB88-vdW": [6.0, 7.4, 8.3], "RPBE": [7.7, 8.7, 9.5], "range": [1.7, 1.3, 1.2], "range_without_RPBE": [1.3, 1.0, 0.9]}}, "backward": {"rev-vdW-DF2_zero_point_change_to_the_top_eV": -0.02, "rev-vdW-DF2_prefactor_over_the_top_at_300_°C_per_s": "2.1e+13", "log10_rate_constant_per_s": {"rev-vdW-DF2": [7.3, 8.4, 9.2], "r²SCAN+rVV10": [6.9, 8.1, 8.9], "optB88-vdW": [7.3, 8.4, 9.2], "RPBE": [8.8, 9.6, 10.2], "range": [1.9, 1.5, 1.3], "range_without_RPBE": [0.4, 0.3, 0.3]}}, "from_the_gas": {"about": "Of an ideal gas that is trapped at every collision, and then either leaves or takes this step, on 15 sites a nm².", "collisions_per_site_and_s_at_10_Pa": [16000.0, 14000.0, 13000.0], "log10_chance_per_collision": {"rev-vdW-DF2": [0.0, 0.0, 0.0], "r²SCAN+rVV10": [0.0, 0.0, 0.0], "optB88-vdW": [0.0, 0.0, 0.0], "RPBE": [0.0, 0.0, 0.0], "range": [0.0, 0.0, 0.0], "range_without_RPBE": [0.0, 0.0, 0.0]}}}, "in_rev-vdW-DF2": {"apart": {"HCN*": "C to 1 Si and 1 Ti; N to 2 Ti", "CN*": "C to 2 Si and 1 Ti; N to 1 Si and 1 Ti", "H*": "H to 2 Ti"}, "along_the_path": {"before": {"eV_against_the_top_on_the_structures_mesh": -0.31, "parting_C1–H2_Å": 1.16, "bonded": "C to 1 Si and 2 Ti; H to 1 Ti; N to 1 Ti"}, "top": {"eV_against_the_top_on_the_structures_mesh": 0.0, "parting_C1–H2_Å": 1.54, "bonded": "C to 1 Si and 2 Ti; H to 1 Ti; N to 1 Ti"}, "after": {"eV_against_the_top_on_the_structures_mesh": -0.28, "parting_C1–H2_Å": 2.36, "bonded": "C to 1 Si and 2 Ti; H to 1 Si and 1 Ti; N to 1 Ti"}}, "at_the_top": {"bonds_to_the_slab_Å": {"C1–Ti(s)": [2.05, 2.22], "C1–Si(s)": [2.25], "H2–Ti(s)": [1.81], "N3–Ti(s)": [1.99]}, "own_bonds_Å": {"C1–N3": 1.24}, "bader_charge_e": -1.25, "bader_charges_e": {"C1": 0.12, "H2": -0.14, "N3": -1.22}, "work_function_eV": {"clean": 4.38, "with_it": 4.78}, "d_band_centre_of_the_bonded_atoms_when_clean_eV": 1.09, "largest_move_of_a_slab_atom_Å": 0.25, "wavenumbers_cm-1": "911i 125 352 372 416 526 660 1523 1588", "structure_Å": "C1 0.00 0.00 1.09; H2 -0.69 -1.38 1.05; N3 -0.42 0.93 1.80; Ti(s) 0.12 -1.21 -0.56; Ti(s) -0.89 1.74 0.05; Si(s) 1.91 0.45 -0.01"}}, "notes": ["No barrier was sought between the gas and its adsorbed state."], "notes_on_the_results": {"doubts": ["HCN* moves an atom of the slab by 0.87 Å, so it doesn't simply lie on the face as that was cut."]}, "run_times": ["a search for a fragment's poses with the learned potential PET-MAD (75 atoms): 154 s on 16 vCPUs (AMD EPYC).", "a search for a step's saddles with the learned potential PET-MAD (75 atoms): 1,090 s on 16 vCPUs (Intel Xeon).", "rev-vdW-DF2 search for a saddle and its ends in our DFT code, with the learned potential PET-MAD choosing the steps (75 atoms): 469 s on 16 vCPUs (AMD EPYC).", "rev-vdW-DF2 relaxation of a slab in our DFT code (72 atoms): 31 s on 16 vCPUs (AMD EPYC).", "rev-vdW-DF2 single point on a slab in our DFT code, with a search for lower electronic states, 3 runs (72 to 75 atoms): 17 to 222 s each on 16 vCPUs (AMD EPYC, Intel Xeon).", "r²SCAN+rVV10 single point on a slab in our DFT code, with a search for lower electronic states, 2 runs (72 to 75 atoms): 79 to 97 s each on 16 vCPUs (AMD EPYC).", "optB88-vdW single point on a slab in our DFT code, with a search for lower electronic states, 2 runs (72 to 75 atoms): 41 to 74 s each on 16 vCPUs (AMD EPYC, Intel Xeon).", "RPBE single point on a slab in our DFT code, with a search for lower electronic states, 2 runs (72 to 75 atoms): 38 to 41 s each on 16 vCPUs (Intel Xeon).", "searches for saddles and their ends with a learned potential, and not DFT (75 atoms): 22 s on one shared H100.", "rev-vdW-DF2 force constants of an adsorbate by finite differences in our DFT code (75 atoms): 749 s on 16 vCPUs (Intel Xeon)."]}